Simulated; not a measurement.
{"formula": "Mg2Ni3Si", "space_group": "P6_3/mmc", "property": "band gap", "method": {"name": "HSE06, without phonons or spin–orbit coupling", "program": "dft", "known_error": "In our tests HSE06 closed several narrow gaps, of up to 0.3 eV, and an optical one of 0.75 eV. A zero can also be false where the real crystal has a lower symmetry."}, "values": {"band_gap_eV": 0.0}, "structure": {"cell": {"a": 4.919, "c": 7.381}, "sites": [["Mg", "4f", "1/3", "2/3", 0.0632], ["Ni", "6h", 0.831, 0.662, 0.25], ["Si", "2a", 0, 0, 0]], "relaxed_in": "r²SCAN", "starting_structure": "a calculated one from the Alexandria database"}, "ground_state": {"method": "r²SCAN", "program": "dft", "energy_above_hull_meV_per_atom": 11, "band_gap_eV": 0.0, "magnetic_order": "none"}, "notes_on_the_results": {"notes": ["The remaining notes are on the crystal's structure and ground state.", "The crystal lies 11 meV per atom above another structure of this formula, one from the Materials Project in space group R-3m."]}, "run_times": {"this_property": ["HSE06 single point with band energies (12 atoms, 144 k-points, bands at 8 k-points): 50 s on 16 vCPUs (AMD EPYC)."]}}